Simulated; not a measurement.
{"formula": "NaLiTeSe3", "space_group": "P2_1/m", "property": "electric field gradients and quadrupole couplings", "method": {"name": "r²SCAN+rVV10", "program": "dft", "known_error": "In our tests on 74 crystals, 83 quadrupole couplings of various elements lay typically 10% from the measured ones, and within 25% four times in five, though small ones can be far off."}, "notes": ["The gradients are for atoms at rest. Vzz is the tensor's principal value of largest size. A coupling is the size of eQVzz/h, for the isotope's tabulated quadrupole moment Q (Stone, IAEA, INDC(NDS)-0833, 2021). A site's number counts its element's sites in the structure's order.", "Spin–orbit coupling is left out, which can move the gradients at and beside Te. In our tests it moved some heavy elements' by next to nothing, and Bi's in Bi₂Se₃ by over half.", "The remaining notes are on the crystal's structure and ground state.", "Without spin–orbit coupling, a narrow gap in r²SCAN+rVV10 of a compound of Sb, Te, Hg or Tl can be too wide as well as too narrow."], "caution": "Some of these results are doubtful; see the notes after them.", "structure": {"cell": {"a": 7.313, "b": 4.045, "c": 10.318, "beta": 102.24}, "sites": [["Na", "2e", 0.1353, 0.25, 0.1699], ["Li", "2e", 0.8724, 0.25, 0.4288], ["Te", "2e", 0.3656, 0.25, 0.822], ["Se", "2e", 0.0144, 0.25, 0.6796], ["Se", "2e", 0.5231, 0.25, 0.3301], ["Se", "2e", 0.7377, 0.25, 0.0077]], "relaxed_in": "r²SCAN+rVV10", "starting_structure": "a calculated one from the Alexandria database"}, "values": {"sites": {"Na": {"Vzz_1e21_V_per_m2": -0.22, "asymmetry": 0.84, "Vzz_axis": "at 49° to its shortest bond (to Se)", "isotope": "23Na", "quadrupole_coupling_size_MHz": 0.566, "highest_NQR_line_MHz": 0.315}, "Li": {"Vzz_1e21_V_per_m2": 0.041, "asymmetry": 0.18, "isotope": "7Li", "quadrupole_coupling_size_MHz": 0.039, "highest_NQR_line_MHz": 0.02}, "Te": {"Vzz_1e21_V_per_m2": 1.63, "asymmetry": 1.0}, "Se1": {"Vzz_1e21_V_per_m2": 36.7, "asymmetry": 0.1}, "Se2": {"Vzz_1e21_V_per_m2": -33.3, "asymmetry": 0.21}, "Se3": {"Vzz_1e21_V_per_m2": -6.97, "asymmetry": 0.28}}}, "ground_state": {"method": "r²SCAN+rVV10", "program": "dft", "energy_above_hull_meV_per_atom": 39, "magnetic_order": "none"}, "notes_on_the_results": {"notes": ["Where the asymmetry is near 1, Vzz's sign and axis say little."]}, "run_times": {"this_property": ["r²SCAN+rVV10 single point with electric field gradients (12 atoms, 120 k-points): 17 s on 16 vCPUs (Intel Xeon)."]}}